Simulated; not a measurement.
{"formula": "Ta3Zn3N", "space_group": "Fd-3m", "property": "plasma frequency and Fermi velocity", "method": {"name": "r²SCAN", "program": "The DFT code and BoltzTraP2 26.3.1", "known_error": "In our tests on 28 metals, its plasma frequencies missed the measured ones by 13% in the median and were mostly too high, most of all in the magnets Fe and FeSn, at 1.7 and 2.6 times the measured."}, "notes": ["BoltzTraP2 interpolated the bands from 145 irreducible k-points. The sums over the Fermi surface are at 300 K, without spin–orbit coupling. The plasma frequency is Drude's, unscreened. All electrons are taken to have one mean free path λ, which isn't calculated. Correlations that make electrons heavier are left out."], "values": {"plasma_frequency_eV": 2.16, "rms_fermi_velocity_1e5_m_per_s": 2.02, "resistivity_times_mean_free_path_1e-16_ohm_m2": 23.9}, "structure": {"origin_choice": 2, "cell": {"a": 11.567}, "sites": [["Ta", "48f", 0.4428, 0.125, 0.125], ["Zn", "16c", 0, 0, 0], ["Zn", "32e", 0.2072, 0.2072, 0.2072], ["N", "16d", 0.5, 0.5, 0.5]], "relaxed_in": "r²SCAN", "starting_structure": "a calculated one from the Alexandria database"}, "ground_state": {"method": "r²SCAN", "program": "dft", "energy_above_hull_meV_per_atom": 0, "magnetic_order": "none"}, "notes_on_the_results": {"notes": ["On their own k-mesh, these sums have 0.60 states per eV and atom at the Fermi level."]}, "run_times": {"this_property": ["r²SCAN single point with band energies, 7 runs (28 atoms, 5×5×5 k-mesh): from 11 s (bands at 16 k-points) to 72 s (bands at 320 k-points) on 16 vCPUs (AMD EPYC), summing to 4.5 min.", "BoltzTraP2, band interpolation and Boltzmann transport, 4 runs (28 atoms, 9 bands): from 3 s (16 irreducible k-points) to 4 s (145 irreducible k-points) on 4 vCPUs (AMD EPYC), summing to 14 s.", "Together these used 73 vCPU-minutes."]}}